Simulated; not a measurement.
{"formula": "ZnGeP2", "space_group": "P-4m2", "property": "Pockels effect", "method": {"name": "r²SCAN perturbation theory for χ⁽²⁾, the Raman tensors, the Born charges and the vibrations at Γ, in a clamped cell at 0 K and at low optical frequency", "program": "The DFT code, with our own scripts for combining those by Veithen, Gonze and Ghosez's formula", "known_error": "The error of these figures isn't known, since our tests against measurement counted no such run."}, "caution": "Some of these results are doubtful; see the notes after them.", "values": {"largest_r_pm_per_V": null, "largest_n3r_pm_per_V": null, "largest_n3r_over_the_permittivity_along_the_field_pm_per_V": null}, "structure": {"cell": {"a": 3.806, "c": 5.483}, "sites": [["Zn", "1a", 0, 0, 0], ["Ge", "1c", 0.5, 0.5, 0.5], ["P", "2g", 0, 0.5, 0.247]], "relaxed_in": "r²SCAN", "starting_structure": "a calculated one from the Materials Project"}, "ground_state": {"method": "r²SCAN", "program": "dft", "energy_above_hull_meV_per_atom": 28, "magnetic_order": "none"}, "notes_on_the_results": {"notes": ["This run failed a check, so its figures are only in these notes, as calculated, and aren't given as values. In r²SCAN the least direct gap is only 0.63 eV, under our limit of 0.7 eV, below which a response of third order depends strongly on the gap, and may not be converged.", "The electrons' response keeps r²SCAN's own gap, which is about 0.6 eV on its k-mesh, though a mesh can miss the band edges. The cell is clamped, as above its acoustic resonances, so the part that a piezoelectric strain adds is left out.", "r in pm/V, with its electrons' and its ions' parts in brackets, and x, y and z along a, b and c: r₁₃ = +2.47 (+3.38, −0.92), r₅₁ = +1.99 (+3.30, −1.31), and symmetry gives the rest.", "The largest coefficient for any polarisation of the light and direction of the field is 2.53 pm/V, for light polarised at θ = 64° from z and φ = 0° from x, and a field at θ = 38° from z and φ = 0° from x. The clamped permittivity along that field is 12.7.", "Of that coefficient, taken as positive, the electrons give +3.75 pm/V and the ions −1.22. The ions' largest parts come from the vibrations at 354 cm⁻¹ (−0.71 pm/V, with its kinetic energy 72% on P and 27% on Ge), 379 cm⁻¹ (−0.33 pm/V, with 62% on P and 36% on Ge) and 227 cm⁻¹ (−0.25 pm/V, with 66% on Zn and 28% on Ge).", "The electrons' refractive index n at low frequency is 3.313 for light polarised across c and 3.354 along it. A field E changes the refractive index n by −n³rE/2.", "The product n³r reaches 92.9 pm/V, for about the same light and field as r.", "The ratio of n³r to the clamped permittivity along the field reaches 7.29 pm/V, for about the same light and field as r.", "The remaining notes are on the crystal's structure and ground state.", "The crystal lies 28 meV per atom above another structure of this formula, a measured one (COD 2310649) in space group I-42d.", "In r²SCAN, a gap as narrow as this crystal's is often half the real one, or less."]}, "run_times": {"this_property": ["r²SCAN DFPT Raman tensors and χ⁽²⁾ with their ground state (4 atoms, 180 k-points, 3,240-point k-mesh for the density and further k-points of its own for the field's response): 2.9 min on 16 vCPUs (AMD EPYC).", "r²SCAN DFPT Γ-point phonons, permittivity and Born charges with their ground state (4 atoms, 490 k-points, further k-points of its own for the field's response): 25 s on 16 vCPUs (AMD EPYC).", "Together these used 54 vCPU-minutes."]}}